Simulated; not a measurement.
{"formula": "Sc4Ru3Rh", "space_group": "I4/mmm", "property": "Bader charges", "method": {"name": "r²SCAN, with Bader's analysis of the density", "program": "our DFT code", "known_error": "In our tests on over 100 crystals, our DFT code's and VASP's mean charges of an element differed by 0.01 e in the median, and by about 0.3 e at most, in perchlorates, where our DFT code's match a calculation with all the electrons."}, "notes": ["Sites are numbered by element in the order of the structure's list, and are given only where an element's atoms differ by 0.05 e or more.", "A Bader charge is not an oxidation state: in a salt it's usually smaller, and in an alloy it also counts how the atoms share the space.", "Our own script averages the atoms' charges, and gives any maximum of the density on a bond between two like atoms of a non-metal or metalloid to those atoms.", "Electrons between the atoms, as in an electride, count as an atom's unless the density has a maximum there."], "structure": {"cell": {"a": 4.518, "c": 12.788}, "sites": [["Sc", "8g", 0, 0.5, 0.1264], ["Ru", "2a", 0, 0, 0], ["Ru", "4e", 0, 0, 0.2498], ["Rh", "2b", 0, 0, 0.5]], "relaxed_in": "r²SCAN", "starting_structure": "a calculated one from the Alexandria database"}, "values": {"mean_charges_e": {"Sc": 1.5, "Ru": -1.49, "Rh": -1.52}, "charges_of_unlike_sites_e": {"Ru1": -1.44, "Ru2": -1.52}, "mean_basin_volumes_Å3": {"Sc": 10.0, "Ru": 22.6, "Rh": 22.6}}, "ground_state": {"method": "r²SCAN", "program": "our DFT code", "energy_above_hull_meV_per_atom": 0, "magnetic_order": "none"}, "run_times": {"this_property": ["Our DFT code, r²SCAN single point with Bader charges (8 atoms, 800 k-points): 19 s on 4 vCPUs (AMD EPYC)."]}}